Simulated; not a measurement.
{"subject": "Segregation of Cl to the coincidence interface of Cu(111) with C-terminated 3C-SiC(-1-1-1)", "series": ["Guests at the coincidence interface of Cu(111) with C-terminated 3C-SiC(-1-1-1), in which the guest changes", "Cl at the interfaces of Cu (fcc), in which the other material or the faces that meet changes"], "method": "Plane-wave PAW r²SCAN, at a cutoff of 450 eV, with no spin–orbit coupling, zero-point energy or entropy. The periodic cell has 163 sites and one guest for every 0.72 nm² of the interface, 9.1 Å from its images. Its size is fixed, and its second interface, whose atoms are held, is 14.4 Å away across the Cu. The learned potential PET-MAD proposed forms at the interface from 68 starts. r²SCAN relaxed 8 of those forms, mostly the likeliest to be lowest. The perfect crystal, in a cell of 108 sites, was searched likewise. The starts had the guest both on sites and in holes, and an atom that it replaces goes to the perfect crystal. A guest beside a vacancy wasn't tried, and a large one may lie lower there. Nor was it tried on the sites of the SiC or inside that, where it may lie lower. Relaxations ran to 0.015 eV/Å, looser than the program's default, on 6 k-points with a Gaussian smearing of 0.25 eV. Each energy is a single point on 34 k-points, at a smearing of 0.15 eV, with a search for lower electronic states, extrapolated to no smearing. In those the program solves a few k-points and interpolates to the rest, which isn't its default, and the search's trials take a coarser mesh. The other cells' meshes are about as dense. The other methods are such single points on r²SCAN's lowest structures, scaled to their own volume of Cu: PBEsol (390 eV, lengths × 0.9964) and RPBE (390 eV, lengths × 1.0269). Neighbours are an element's atoms up to 1.25 times as far as its nearest. A segregation energy is a form's energy less that of the guest's lowest form in the perfect crystal, so a negative one means that the interface binds it. Whether the guest would dissolve or precipitate isn't tested.", "known_errors": "In our tests on 6 cases at interfaces, twice the area moved the lowest segregation energy by 0.04 eV on average (8% of the mean size, and at most 0.11 eV), and the change in the work of separation by 0.07 eV on average (8% of the mean size, and at most 0.18 eV). Harder searches on other potentials found a form over 0.05 eV lower, in the bulk or at the interface, in none of 20 random cases, and on the faces in 4 of 20. None of those tests had a compound wire or SiO2. ", "lab_check": "Too few measurements could be compared to pass or fail our segregation energies at interfaces. Against the only one, a loosely measured enthalpy at Al's interface with Al₂O₃, r²SCAN bound the guest too weakly, by 57% of the measured size.", "clean_interface": {"method": "r²SCAN", "surface_cells_of_wire_and_partner": [13, 9], "angle_between_their_shortest_lattice_vectors_deg": 13.9, "wire_strain_percent": 0, "partner_principal_strains_percent": [-1.4, -1.4], "wire_thickness_A": 14.4, "partner_thickness_A": 10.3, "wire_atoms_in_a_full_layer": 13, "wire_atoms_added_at_the_interface": 0, "wires_outer_layers": [{"atoms": 13, "spacing_from_the_partners_first_layer_A": 1.86}], "pairs_across_the_interface": {"Cu-C": {"shortest_A": 1.98, "within_2.5_A": {"pairs_per_nm2": 26.4, "mean_A": 2.25}}, "Cu-Si": {"shortest_A": 2.51, "within_2.92_A": {"pairs_per_nm2": 16.7, "mean_A": 2.69}}}, "work_of_separation_J_m2": 3.07, "work_of_parting_one_layer_within_the_wire_J_m2": 3.39, "found_by": "learned potentials' searches over translations and the number of the wire's atoms, with the lowest forms relaxed in r²SCAN. The orientation and termination were chosen, and the interface was kept sharp."}, "in_the_perfect_crystal": [{"form": "in place of Cu", "r²SCAN": {"site_without_the_guest": {"neighbours": "12 Cu at a mean 2.53 Å", "Voronoi_volume_A3": 11.4}, "guest_to_neighbours_A": {"Cu": [2.61, 2.61, 2.61, 2.61, 2.61, 2.61, 2.61, 2.61, 2.61, 2.61, 2.61, 2.62]}, "guest_Voronoi_volume_A3": 12.6, "largest_move_of_the_host_A": 0.09, "guest_Bader_charge_e": -0.61}}], "at_the_interface": [{"form": "in place of Cu, 1.0 Å from the plane (the tightest site)", "such_places_per_nm2": 1.39, "r²SCAN": {"site_without_the_guest": {"neighbours": "1 C at a mean 1.98 Å and 9 Cu at a mean 2.53 Å", "Voronoi_volume_A3": 11.2}, "guest_off_that_site_A": 0.36, "guest_to_neighbours_A": {"C": [1.8]}, "guest_Voronoi_volume_A3": 12.7, "largest_move_of_the_host_A": 0.18, "guest_Bader_charge_e": -0.4, "segregation_energy_eV": -0.77}}, {"form": "in place of Cu, 0.6 Å from the plane", "such_places_per_nm2": 4.17, "r²SCAN": {"site_without_the_guest": {"neighbours": "1 C at a mean 2.04 Å, 9 Cu at a mean 2.53 Å and 2 Si at a mean 2.98 Å", "Voronoi_volume_A3": 11.3}, "guest_off_that_site_A": 0.69, "guest_to_neighbours_A": {"C": [1.81], "Cu": [2.33, 2.47, 2.54, 2.73, 2.81, 2.84, 2.89]}, "guest_Voronoi_volume_A3": 12.7, "largest_move_of_the_host_A": 0.51, "guest_Bader_charge_e": -0.4, "segregation_energy_eV": -0.63}}, {"form": "in place of Cu, 0.6 Å from the plane", "such_places_per_nm2": 4.17, "r²SCAN": {"site_without_the_guest": {"neighbours": "1 C at a mean 2.04 Å and 9 Cu at a mean 2.53 Å", "Voronoi_volume_A3": 11.3}, "guest_off_that_site_A": 0.68, "guest_to_neighbours_A": {"C": [1.81], "Cu": [2.34, 2.49, 2.5, 2.72, 2.81, 2.86]}, "guest_Voronoi_volume_A3": 12.7, "largest_move_of_the_host_A": 0.48, "guest_Bader_charge_e": -0.4, "segregation_energy_eV": -0.61}}, {"form": "in place of Cu, 1.4 Å from the plane", "such_places_per_nm2": 4.17, "r²SCAN": {"site_without_the_guest": {"neighbours": "2 C at a mean 2.37 Å, 9 Cu at a mean 2.54 Å and 3 Si at a mean 3.01 Å", "Voronoi_volume_A3": 11.4}, "guest_off_that_site_A": 0.65, "guest_to_neighbours_A": {"Cu": [2.27, 2.27, 2.32, 2.5, 2.56, 2.65, 2.71, 2.72, 2.78], "C": [2.92, 2.97, 3.09]}, "guest_Voronoi_volume_A3": 12.5, "largest_move_of_the_host_A": 0.33, "guest_Bader_charge_e": -0.57, "segregation_energy_eV": -0.32}}, {"form": "in place of Cu, 3.0 Å from the plane", "such_places_per_nm2": 4.17, "r²SCAN": {"site_without_the_guest": {"neighbours": "12 Cu at a mean 2.54 Å", "Voronoi_volume_A3": 11.5}, "guest_to_neighbours_A": {"Cu": [2.53, 2.54, 2.55, 2.58, 2.62, 2.62, 2.64, 2.64, 2.69, 2.71, 2.72, 2.77]}, "guest_Voronoi_volume_A3": 12.8, "largest_move_of_the_host_A": 0.26, "guest_Bader_charge_e": -0.61, "segregation_energy_eV": -0.15}}, {"form": "in place of Cu, 3.0 Å from the plane (the roomiest site)", "such_places_per_nm2": 4.17, "r²SCAN": {"site_without_the_guest": {"neighbours": "12 Cu at a mean 2.53 Å", "Voronoi_volume_A3": 11.5}, "guest_off_that_site_A": 0.4, "guest_to_neighbours_A": {"Cu": [2.42, 2.46, 2.58, 2.59, 2.6, 2.6, 2.61, 2.62, 2.76, 2.79, 2.83, 2.84]}, "guest_Voronoi_volume_A3": 12.8, "largest_move_of_the_host_A": 0.4, "guest_Bader_charge_e": -0.6, "segregation_energy_eV": -0.03}}], "lowest_form": {"segregation_energy_eV": {"r²SCAN": -0.77, "PBEsol": -0.75, "RPBE": -0.72}, "agreement": "The methods agree on the sign. In r²SCAN, PBEsol and RPBE the interface binds the guest. They span 0.05 eV, or 6% of the largest."}, "cohesion": {"method": "The cell is parted between its two materials by 13 Å of vacuum, with a dipole correction, and relaxed. The change in the work of separation is the guest's energy on the faces less that in its lowest form at the interface (Rice and Wang's measure), so a positive one strengthens it and a negative one embrittles it. This is ideal brittle parting, with no plasticity, and it matters only as far as the guest gathers there. r²SCAN relaxed 4 of the potential's forms on the faces. The two materials stay joined at the cell's second interface.", "lab_check": "This sort missed its lab check, of the sign of a guest's effect on adhesion. With the guest in the lowest form that counted on either face, r²SCAN (in some cases r²SCAN+rVV10) had the right sign in 12 of 13 cases where it lowers a measured adhesion, and in 6 of 11 where it raises one (3 of 11 before we found values on oxides' faces unsound, and stopped counting them). With the guest kept on the wire's face those were 9 of 13 and 9 of 11. Most of the measurements are loose, and a bare face can be far more reactive than a real one.", "doubts": ["Some of these results are doubtful; see the notes after them."], "with_the_guest_on_the_face_of_the_wire": {"form": "added, 1.9 Å beyond the outermost plane of the face of Cu", "r²SCAN": {"guest_to_neighbours_A": {"Cu": [2.36, 2.36, 2.37]}, "largest_move_of_the_host_A": 0.1, "guest_Bader_charge_e": -0.55, "change_in_work_function_eV": 0.09, "segregation_energy_eV": -3.81}, "change_in_work_of_separation_eV_per_guest": {"r²SCAN": -3.04, "PBEsol": -2.83, "RPBE": -2.71}, "at_this_coverage": {"r²SCAN": {"J_m2": -0.68, "percent_of_the_clean_work": -22.0}}, "agreement": "The methods agree on the sign. In r²SCAN, PBEsol and RPBE it lowers the work of separation of the interface. They span 0.33 eV, or 11% of the largest."}, "with_the_guest_on_the_face_of_the_other_material": {"form": "added, 1.9 Å beyond the outermost plane of the face of SiC", "r²SCAN": {"guest_to_neighbours_A": {"C": [1.82]}, "largest_move_of_the_host_A": 0.13, "guest_Bader_charge_e": -0.27, "change_in_work_function_eV": 0.24, "segregation_energy_eV": -3.62}, "change_in_work_of_separation_eV_per_guest": {"r²SCAN": -2.85, "PBEsol": -2.97, "RPBE": -2.76}, "at_this_coverage": {"r²SCAN": {"J_m2": -0.63, "percent_of_the_clean_work": -20.7}}, "agreement": "The methods agree on the sign. In r²SCAN, PBEsol and RPBE it lowers the work of this parting, which isn't the easiest. They span 0.21 eV, or 7% of the largest."}, "notes_on_the_results": {"doubts": ["In r²SCAN, PBEsol and RPBE, on the faces, the cell without the guest is magnetic, and the guest can change its moments."]}}, "structure": {"about": "The lowest form at the interface, relaxed in r²SCAN, in Å, from the guest outwards. The interface is normal to z.", "cell": [[8.849, 2.189, 0.0], [-6.32, 6.568, 0.0], [0.0, 0.0, 24.694]], "atoms": "Cl 0.00 0.00 0.00; C 0.00 0.00 1.80; Cu -2.59 -0.11 -0.35; Cu 1.42 -2.19 -0.36; Cu 1.21 2.31 -0.35; Cu -1.18 -2.34 -0.36; Cu -1.41 2.21 -0.36; Cu 2.63 0.14 -0.36; Cu -1.29 0.74 -2.46; Cu 0.03 -1.49 -2.46; Cu 1.30 0.76 -2.46; Si -1.31 -1.26 2.25; Si 1.75 -0.49 2.25; Si -0.44 1.77 2.24; C 2.11 -2.17 1.57; C -2.94 -0.73 1.57; C -0.84 -2.92 1.57; C 0.83 2.92 1.57; C -2.11 2.19 1.57; C 2.95 0.74 1.57; Cu -2.48 -1.48 -2.41; Cu -0.03 2.91 -2.41; Cu 2.55 -1.41 -2.41; Si 0.85 -3.40 2.16; Si -3.37 0.97 2.16; Si 2.52 2.44 2.16; Cu 3.82 -2.10 -0.31; Cu -3.80 2.15 -0.27; C -1.27 -1.22 4.12; C 1.69 -0.48 4.12; C -0.43 1.72 4.12; Cu -3.77 0.74 -2.39; Cu 1.27 -3.64 -2.39; Cu 2.54 2.91 -2.39; Cu -1.25 -3.69 -2.39; Cu -2.55 2.95 -2.39; Cu 3.85 0.76 -2.39; Cu -1.25 -0.73 -4.48; Cu 0.01 1.46 -4.48; Cu 1.28 -0.72 -4.48; Si 0.43 -1.71 4.72; Si -1.70 0.49 4.72; Si 1.27 1.23 4.72; Cu -5.07 0.04 -0.27; Si 4.63 0.25 2.17; Si 3.80 -2.67 2.17; Cu 5.14 -0.04 -0.30; Cu -2.54 1.48 -4.48; Cu 0.00 -2.94 -4.48; Cu 2.57 1.47 -4.48; C 0.85 -3.40 4.07; C -3.37 0.98 4.07; C 2.53 2.44 4.07; C 5.06 -1.45 1.51; C -5.06 1.46 1.52; Cu 5.07 -1.46 -2.39; Cu -3.76 -0.72 -4.46; Si -2.54 -2.44 4.72; Cu 2.53 -2.90 -4.46; Cu 1.27 3.64 -4.46; Si 3.38 -0.97 4.72; Si -0.84 3.42 4.72; Cu -2.51 -2.93 -4.46; Cu -1.27 3.66 -4.46; Cu 3.82 -0.72 -4.46; C 3.80 -2.67 4.08; C 4.64 0.24 4.08; Cu 0.01 0.00 -6.54; Si -3.79 2.68 4.70; Si -4.64 -0.24 4.70; Cu -6.25 2.20 -0.28; Cu 6.26 -2.22 -0.31; C 0.42 -1.70 6.61; C -1.69 0.49 6.61; C 1.27 1.22 6.61; Cu -5.05 1.46 -4.44; Cu -2.52 0.01 -6.52; Cu 1.26 -2.19 -6.52; Cu 1.28 2.18 -6.52; Cu -1.26 -2.19 -6.52; Cu -1.26 2.20 -6.52; Cu 2.54 0.00 -6.52; Si 0.00 0.00 7.23; Si 6.74 -1.94 2.17; C -2.53 -2.43 6.61; C 3.37 -0.97 6.61; C -0.84 3.42 6.61; Si -0.85 -2.91 7.23; Si 2.95 0.73 7.23; Si -2.10 2.20 7.23; Si 2.11 -2.19 7.23; Si -2.96 -0.72 7.23; Cu 3.79 -2.18 -6.51; Si 0.85 2.93 7.23; Cu -3.80 2.20 -6.52; C -3.79 2.68 6.60; C -4.64 -0.24 6.60; C 6.74 -1.94 4.08; Cu -5.04 0.01 -6.52; Cu 5.07 0.00 -6.52; Si -6.74 1.95 4.70; Cu 0.00 -1.45 -8.59; Cu -1.25 0.74 -8.59; Cu 1.27 0.73 -8.59; Si -5.06 1.46 7.23; Si 5.06 -1.45 7.24; Cu -2.52 -1.44 -8.57; Cu 2.52 -1.46 -8.57; Cu 0.01 2.91 -8.57; C 0.00 0.00 9.12; Cu -6.32 2.18 -6.51; Cu 6.33 -2.20 -6.51; Cu -1.26 -3.65 -8.56; Cu -3.78 0.75 -8.57; Cu 1.26 -3.65 -8.57; Cu -2.53 2.93 -8.56; Cu 3.80 0.74 -8.56; Cu 2.54 2.91 -8.57; C -0.85 -2.91 9.12; C 2.94 0.73 9.12; C -2.10 2.19 9.12; C 2.10 -2.20 9.12; C -2.96 -0.71 9.12; C 0.86 2.93 9.12; C -6.74 1.96 6.60; Si -1.28 -1.20 9.77; Si 1.68 -0.50 9.77; Si -0.40 1.71 9.77; Cu 5.06 -1.45 -8.56; Si 0.83 -3.41 9.79; Si -3.37 0.99 9.79; Si 2.54 2.43 9.79; C -5.06 1.46 9.12; C 5.06 -1.45 9.13; Cu -1.27 -0.70 -10.67; Cu 1.25 -0.74 -10.67; Cu 0.02 1.46 -10.67; Si 4.63 0.25 9.78; Si 3.80 -2.68 9.78; Cu -0.02 -2.92 -10.63; Cu -2.52 1.48 -10.63; Cu 2.54 1.45 -10.63; Cu -2.53 -2.90 -10.60; Cu 3.78 -0.74 -10.60; Cu -1.25 3.65 -10.60; Cu 2.51 -2.92 -10.61; Cu -3.79 -0.70 -10.61; Cu 1.28 3.64 -10.61; Cu 0.00 0.00 11.82; Cu -5.06 1.47 -10.61; Si 6.75 -1.93 9.78; Cu 1.26 -2.22 11.95; Cu -2.55 0.03 11.95; Cu 1.30 2.21 11.95; Cu -1.30 -2.14 11.99; Cu 2.50 -0.05 11.99; Cu -1.20 2.20 11.99; Cu -3.77 2.17 11.98; Cu 3.81 -2.24 12.08; Cu -5.09 0.00 11.98; Cu 5.00 0.02 12.08; Cu -6.31 2.23 11.98; Cu 6.36 -2.14 12.08"}, "run_times": ["relaxations with the learned potential PET-MAD, which propose the guest's sites, 3 runs (108 to 163 atoms): 149 to 599 s each on 16 vCPUs (AMD EPYC).", "r²SCAN relaxation, 17 runs (108 to 164 atoms): 95 to 671 s each on 8 vCPUs (AMD EPYC, Intel Xeon).", "r²SCAN single point, with a search for lower electronic states, in the DFT code, 8 runs (108 to 163 atoms): 354 to 1,519 s each on 16 vCPUs (AMD EPYC, Intel Xeon).", "r²SCAN single point, with a search for lower electronic states, in the DFT code, 5 runs (108 to 164 atoms): 31 to 90 s each on one H200.", "PBEsol stresses of the perfect crystal, for its lattice, in the DFT code (1 atoms): 4 s on 16 vCPUs (AMD EPYC).", "PBEsol single point, with a search for lower electronic states, in the DFT code, 2 runs (108 atoms): 428 to 451 s each on 8 vCPUs (AMD EPYC).", "RPBE stresses of the perfect crystal, for its lattice, in the DFT code (1 atoms): 5 s on 16 vCPUs (AMD EPYC).", "RPBE single point, with a search for lower electronic states, in the DFT code, 2 runs (108 atoms): 426 to 662 s each on 8 vCPUs (AMD EPYC).", "PBEsol single point, with a search for lower electronic states, in the DFT code, 5 runs (163 to 164 atoms): 33 to 64 s each on one H200.", "PBEsol single point, with a search for lower electronic states, in the DFT code (163 atoms): 325 s on 16 vCPUs (AMD EPYC).", "RPBE single point, with a search for lower electronic states, in the DFT code, 5 runs (163 to 164 atoms): 27 to 63 s each on one H200.", "RPBE single point, with a search for lower electronic states, in the DFT code (163 atoms): 305 s on 16 vCPUs (AMD EPYC).", "r²SCAN relaxation, 2 runs (163 atoms): 351 to 593 s each on 16 vCPUs (AMD EPYC, Intel Xeon).", "r²SCAN relaxation, 4 runs (163 to 164 atoms): 15 to 22 s each on one H200.", "r²SCAN single point, with a search for lower electronic states, in the DFT code (163 atoms): 907 s on 32 vCPUs (AMD EPYC)."]}